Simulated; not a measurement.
{"formula": "Ce2NiGa10", "space_group": "I4/mmm", "property": "relaxed structure and formation energy", "method": {"name": "r²SCAN", "program": "dft", "known_error": "On alloys and other crystals with few anions or none in our tests, it missed measured formation enthalpies by 0.05 eV per atom and volumes by 1.5% on average."}, "notes": ["A learned potential took the relaxation's first steps, and DFT finished it. No distortion of lower symmetry was looked for, except any that an order of spins or orbitals brings, so the crystal may be unstable against one.", "The hull is built from a list of measured and predicted phases of these elements, in the same method. Most of those were relaxed by a learned potential and then loosely by DFT, which in a few left the potential's cell as it was.", "In our tests the cohesive energies of 22 transition metals missed by 0.4 eV per atom on average, and a compound carries its elements' errors in proportion.", "The states at the Fermi level are averaged over about 0.1 eV.", "A label such as Ga1 counts that element's sites, in the structure's order.", "The formation energy is relative to fcc Ce, ferromagnetic fcc Ni and α-Ga.", "Our list of phases has no other structure of this formula, so none was compared.", "r²SCAN leaves the 4f electron of trivalent Ce at the Fermi level, which can make an insulator a metal. A partly filled 4f shell has several states in r²SCAN, and a calculation can end in one that is up to 0.1 eV per atom above the lowest.", "r²SCAN can give a metal moments that are too large, or that the real one lacks, and can choose the wrong order.", "The moment on Ce is the spin alone, without the orbital moment, which opposes the spin and is usually larger."], "caution": "Some of these results are doubtful; see the notes after them.", "structure": {"cell": {"a": 4.317, "c": 25.992}, "sites": [["Ce", "4e", 0, 0, 0.1423], ["Ni", "2a", 0, 0, 0], ["Ga", "4d", 0, 0.5, 0.25], ["Ga", "4e", 0, 0, 0.3035], ["Ga", "4e", 0, 0, 0.3963], ["Ga", "8g", 0, 0.5, 0.0487]], "relaxed_in": "r²SCAN", "before_relaxation": {"source": "a calculated one from the Materials Project", "space_group": "I4/mmm", "cell": {"a": 4.34, "c": 26.217}, "sites": [["Ce", "4e", 0, 0, 0.1422], ["Ni", "2a", 0, 0, 0], ["Ga", "4d", 0, 0.5, 0.25], ["Ga", "4e", 0, 0, 0.3039], ["Ga", "4e", 0, 0, 0.3958], ["Ga", "8g", 0, 0.5, 0.0492]]}}, "values": {"formation_energy_eV_per_atom": -0.509, "energy_above_hull_meV_per_atom": 0, "cohesive_energy_eV_per_atom": 3.66, "band_gap_eV": 0.0, "states_at_fermi_level_per_eV_per_atom": 0.23, "unenhanced_sommerfeld_coefficient_mJ_per_K2_per_mol_of_atoms": 0.55, "density_g_per_cm3": 7.1, "volume_Å3_per_atom": 18.63, "magnetic_order": "antiferromagnetic", "kind_of_order_is_decided_in_this_method": false, "net_moment_μB_per_formula_unit": 0.0, "dimensions_of_bonding": 3, "is_polar": false, "nearest_neighbours_Å": {"Ga–Ga": 2.41, "Ni–Ga": 2.5, "Ce–Ga": 3.21}, "neighbours": {"Ce": "16 Ga at 3.21 to 3.53 Å", "Ni": "8 Ga at 2.50 Å [cube]", "Ga1": "8 Ga (4 at 2.57 and 4 at 3.05 Å) and 4 Ce at 3.53 Å [distorted cuboctahedron]", "Ga2": "5 Ga (1 at 2.41 and 4 at 2.57 Å) and 4 Ce at 3.36 Å", "Ga3": "5 Ga (1 at 2.41 and 4 at 2.59 Å) and 4 Ce at 3.21 Å", "Ga4": "2 Ni at 2.50 Å, 7 Ga (1 at 2.53, 2 at 2.59 and 4 at 3.05 Å) and 2 Ce at 3.25 Å"}, "shortest_distances_of_other_pairs_Å": {"Ce–Ni": 3.7}, "lowest_mixture_of_other_formulas": [{"formula": "Ce2NiGa12", "space_group": "P4/nbm", "share_of_atoms": 0.577, "formation_energy_eV_per_atom": -0.444, "structure_is_from": "the Materials Project"}, {"formula": "Ce3NiGa10", "space_group": "Pmmm", "share_of_atoms": 0.269, "formation_energy_eV_per_atom": -0.615, "structure_is_from": "the Materials Project"}, {"formula": "CeNiGa6", "space_group": "P4/mmm", "share_of_atoms": 0.154, "formation_energy_eV_per_atom": -0.483, "structure_is_from": "the Materials Project"}], "energy_above_that_mixture_meV_per_atom": -12}, "notes_on_the_results": {"notes": ["The relaxed crystal is itself among the listed phases, one from the Materials Project, and the Materials Project or the COD lists a sample in its space group.", "The magnetic order is undecided, since the lowest states are too close to rank with confidence.", "A distortion to a lower symmetry strains the crystal by up to 0.5% and shifts atoms by up to 0.02 Å, which is averaged out in the structure that is given.", "It has no gap, as the valence and conduction bands overlap, by at least 0.43 eV."]}, "run_times": {"relaxation_and_ground_state": ["r²SCAN single point, 5 runs (13 atoms): from 37 s (243 k-points, light settings) to 2.1 min (243 k-points, spin-polarised, light settings) on 4 vCPUs (AMD EPYC), summing to 5.2 min.", "r²SCAN single point, 14 runs (spin-polarised): from 34 s (26 atoms, 100 k-points, light settings) to 8.3 min (26 atoms, 225 k-points) on 16 vCPUs (AMD EPYC), summing to 36 min.", "r²SCAN relaxation, 2 runs (spin-polarised): 54 s (13 atoms, 144 k-points, 4 steps) and 4.0 min (26 atoms, 100 k-points, 5 steps) on 16 vCPUs (AMD EPYC).", "r²SCAN single point with band energies, 3 runs (13 atoms, 400 k-points, spin-polarised): from 3.6 min (bands at 30 k-points) to 3.9 min (bands at 78 k-points) on 16 vCPUs (AMD EPYC), summing to 12 min.", "Together these used 14 vCPU-hours."]}}